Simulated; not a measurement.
{"formula": "C11H19Cl2NO3RuS2", "space_group": "P-1", "property": "Bader charges", "method": {"name": "r²SCAN+rVV10, with Bader's analysis of the density", "program": "our DFT code", "known_error": "In our tests on over 100 crystals, our DFT code's and VASP's mean charges of an element differed by 0.01 e in the median, and by about 0.3 e at most, in perchlorates, where our DFT code's match a calculation with all the electrons."}, "notes": ["Sites are numbered by element in the order of the structure's list, and are given only where an element's atoms differ by 0.05 e or more.", "A Bader charge is not an oxidation state: in a salt it's usually smaller, and in an alloy it also counts how the atoms share the space.", "Our own script averages the atoms' charges, and gives any maximum of the density on a bond between two like atoms of a non-metal or metalloid to those atoms."], "caution": "The crystal's structure or ground state is in some doubt; see the notes after the results.", "values": {"mean_charges_e": {"N": -1.26, "H": 0.1, "Ru": 0.98, "C": 0.08, "O": -1.28, "S": 1.3, "Cl": -0.63}, "charges_of_unlike_sites_e": {"H1": 0.09, "H2": 0.12, "H3": 0.08, "H4": 0.15, "H5": 0.1, "H6": 0.11, "H7": 0.11, "H8": 0.08, "H9": 0.09, "H10": 0.08, "H11": 0.13, "H12": 0.1, "H13": 0.09, "H14": 0.11, "H15": 0.08, "H16": 0.1, "H17": 0.11, "H18": 0.09, "H19": 0.07, "C1": 0.52, "C2": -0.03, "C3": -0.21, "C4": 0.0, "C5": -0.2, "C6": -0.03, "C7": 0.46, "C8": -0.2, "C9": 0.88, "C10": -0.22, "C11": -0.07, "O1": -1.35, "O2": -1.36, "O3": -1.14}, "mean_basin_volumes_Å3": {"N": 11.8, "H": 6.1, "Ru": 13.5, "C": 10.4, "O": 16.8, "S": 10.6, "Cl": 31.2}}, "structure": {"cell": {"a": 8, "b": 8.135, "c": 14.222, "alpha": 84.23, "beta": 80.31, "gamma": 64.07}, "sites": [["N", "2i", 0.1237, 0.1786, 0.1069], ["H", "2i", 0.0677, 0.3054, 0.6202], ["H", "2i", 0.0806, 0.1342, 0.8438], ["H", "2i", 0.0821, 0.6694, 0.5402], ["H", "2i", 0.1015, 0.5716, 0.8942], ["H", "2i", 0.1234, 0.6252, 0.2837], ["H", "2i", 0.1386, 0.5865, 0.0645], ["H", "2i", 0.1485, 0.496, 0.3942], ["H", "2i", 0.1825, 0.9171, 0.4652], ["H", "2i", 0.2526, 0.6605, 0.6101], ["H", "2i", 0.2696, 0.4526, 0.5652], ["H", "2i", 0.3274, 0.8826, 0.9261], ["H", "2i", 0.3569, 0.048, 0.5966], ["H", "2i", 0.359, 0.789, 0.3722], ["H", "2i", 0.3828, 0.0944, 0.7128], ["H", "2i", 0.4266, 0.8311, 0.4791], ["H", "2i", 0.3923, 0.3693, 0.8737], ["H", "2i", 0.3992, 0.8748, 0.6909], ["H", "2i", 0.4171, 0.2893, 0.9961], ["H", "2i", 0.4286, 0.6266, 0.069], ["Ru", "2i", 0.1876, 0.1749, 0.2458], ["C", "2i", 0.0104, 0.6891, 0.937], ["C", "2i", 0.0298, 0.7, 0.0314], ["C", "2i", 0.0513, 0.5795, 0.3448], ["C", "2i", 0.0923, 0.1462, 0.9174], ["C", "2i", 0.1763, 0.5886, 0.5915], ["C", "2i", 0.2289, 0.0055, 0.9633], ["C", "2i", 0.2412, 0.0254, 0.0575], ["C", "2i", 0.324, 0.8836, 0.4291], ["C", "2i", 0.3815, 0.8867, 0.1115], ["C", "2i", 0.4257, 0.9903, 0.6598], ["C", "2i", 0.49, 0.2971, 0.9246], ["O", "2i", 0.173, 0.4402, 0.7642], ["O", "2i", 0.2801, 0.215, 0.4585], ["O", "2i", 0.3886, 0.9273, 0.1925], ["S", "2i", 0.038, 0.5599, 0.6991], ["S", "2i", 0.3279, 0.0923, 0.3773], ["Cl", "2i", 0.0095, 0.9772, 0.7017], ["Cl", "2i", 0.378, 0.332, 0.1778]], "relaxed_in": "r²SCAN+rVV10", "starting_structure": "a measured one from the Crystallography Open Database"}, "ground_state": {"method": "r²SCAN+rVV10", "program": "our DFT code", "energy_above_hull_meV_per_atom": 217, "magnetic_order": "none"}, "notes_on_the_results": {"notes": ["The basins leave out 5% of the cell, where the density is under 0.001 electrons per bohr³.", "The remaining notes are on the crystal's structure and ground state.", "In our tests on crystals of molecules, so narrow a gap in r²SCAN+rVV10 was typically 25 to 40% narrower than HSE06's."]}, "run_times": {"this_property": ["Our DFT code, r²SCAN+rVV10 single point with Bader charges (78 atoms, 60 k-points): 75 s on 16 vCPUs (Intel Xeon)."]}}